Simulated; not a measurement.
{"formula": "FePtCl6", "space_group": "C2/c", "property": "magnetic ground state among collinear orders", "method": {"name": "r²SCAN+U+rVV10 (U = 2.5 eV on Fe)", "program": "dft", "known_error": "On oxides and halides with a U in our tests, it told rightly whether a magnet has a net moment or is an antiferromagnet in 158 of 184, missed measured ordered moments by 0.3 μB on average, and gave an order to 10 of 11 that really have none. Its competing phases and elements may have used any of our builds. Put on one zero, their energies agreed within 0.13 meV per atom in nine of ten, but about one magnetic run in fifty ended in another state."}, "notes": ["The moments are spins alone, and a site's is that within a sphere whose radius is about 0.4 of its atom's shortest bond.", "A label such as Cl1 counts that element's sites, in the structure's order.", "The values with spin–orbit coupling rest on a further run, with no atom moved and the spins started along c. All the others leave it out.", "In our tests on five chlorides and bromides, the gap in r²SCAN with a U was up to 1.5 eV too narrow."], "caution": "Some of these results are doubtful; see the notes after them.", "values": {"magnetic_order": "antiferromagnetic", "kind_of_order_is_decided_in_this_method": true, "net_moment_μB_per_formula_unit": 0.0, "site_moments_μB": {"Fe": [3.61, -3.61], "Cl1": [0.03, -0.03], "Cl2": [0.04, -0.04]}, "with_spin_orbit": {"sizes_of_spin_moments_μB": {"Fe": 3.61}}, "without_it_on_the_same_k_points": {"sizes_of_spin_moments_μB": {"Fe": 3.61}}, "list_of_orders": [{"order": "spins opposed in none of the Fe–Fe pairs at 5.67 Å, none at 6.10 Å and all at 6.15 Å", "energy_meV_per_magnetic_atom": -0.7}, {"order": "the ground state's order (spins opposed in all of the Fe–Fe pairs at 5.67 Å, none at 6.10 Å and none at 6.15 Å)", "energy_meV_per_magnetic_atom": -0.7}, {"order": "spins opposed in half of the Fe–Fe pairs at 5.67 Å, none at 6.10 Å and all at 6.15 Å", "energy_meV_per_magnetic_atom": -0.7}, {"order": "spins opposed in all of the Fe–Fe pairs at 5.67 Å, none at 6.10 Å and all at 6.15 Å", "energy_meV_per_magnetic_atom": -0.7}, {"order": "parallel spins", "energy_meV_per_magnetic_atom": 0}]}, "structure": {"cell": {"a": 6.1, "b": 10.672, "c": 11.333, "beta": 90.06}, "sites": [["Fe", "4e", 0, 0.0032, 0.25], ["Pt", "4e", 0, 0.3337, 0.25], ["Cl", "8f", 0.1489, 0.177, 0.1317], ["Cl", "8f", 0.1637, 0.4867, 0.1313], ["Cl", "8f", 0.1889, 0.1621, 0.6302]], "relaxed_in": "r²SCAN+U+rVV10 (U = 2.5 eV on Fe)", "starting_structure": "a calculated one from the Open Quantum Materials Database"}, "ground_state": {"method": "r²SCAN+U+rVV10", "program": "dft", "energy_above_hull_meV_per_atom": 0}, "notes_on_the_results": {"notes": ["By their coarse meshes of k-points, the list's energies can be several meV off.", "The lowest orders that were compared lie within 1 meV per magnetic atom of each other, so in this method the crystal would order only below about 10 K, if at all, unless other pairs of spins couple more strongly.", "Spins are opposed in all of the Fe–Fe pairs at 5.67 Å and in none at 6.10 Å. The spins form alternating (001) layers, 5.7 Å apart.", "This is the lowest state found from ten collinear starts. The list's distances and energies, per Fe, are from rougher runs with fewer k-points, on the structure relaxed from parallel spins. With the full k-points, and relaxed only where that promised a gain, this state lies 0.7 meV per Fe below parallel spins. Relaxing this order promised next to no gain, so its structure is the one to which the parallel start relaxed. The list leaves out further states, from −0.6 up.", "The electrons with a U may settle in several states, and this is the lowest that a search found in this cell."]}}